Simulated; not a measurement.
{"formula": "SrSb2S4", "space_group": "Cc", "property": "band gap", "method": {"name": "HSE06, without phonons or spin–orbit coupling, but for the values that name the coupling", "program": "dft", "known_error": "In our tests on 150 semiconductors to which it gave 1 to 4 eV, HSE06 missed the measured gap by 0.3 eV on average, and was up to about 1 eV too narrow in ionic ones."}, "notes": ["HSE06's band edges were sought on its k-mesh, at points where the ground state's bands lie at or near their edges, and where its own levels pointed to a narrower gap. So a place that symmetry doesn't fix is usually taken from those bands, and is only rough.", "The change that spin–orbit coupling makes to the gap is from HSE06 made self-consistent with it.", "In our tests on 16 gaps under 4 eV, HSE06 with the coupling was 0.2 eV narrower than measured on average, and it can be 1 eV narrower in an ionic crystal.", "Coordinates of k are in the reciprocal axes of the conventional cell."], "values": {"band_gap_eV": 2.29, "gap_type": "indirect", "valence_top_at": "zone-boundary point k = (0.5, 0.5, −0.5)", "conduction_bottom_at": "near k = (0.25, 0.42, −0.36)", "least_direct_gap_eV": 2.37, "least_direct_gap_at": "near k = (0.35, 0.42, −0.41)", "band_gap_with_spin_orbit_eV": 2.22, "least_direct_gap_with_spin_orbit_eV": 2.3}, "structure": {"cell": {"a": 8.847, "b": 12.286, "c": 7.876, "beta": 123.42}, "sites": [["Sr", "4a", 0, 0.1253, 0], ["Sb", "4a", 0.0154, 0.4885, 0.2365], ["Sb", "4a", 0.3263, 0.2528, 0.8477], ["S", "4a", 0.1117, 0.2628, 0.3647], ["S", "4a", 0.2446, 0.0547, 0.7671], ["S", "4a", 0.2733, 0.4795, 0.087], ["S", "4a", 0.4119, 0.1942, 0.2023]], "relaxed_in": "r²SCAN+rVV10", "starting_structure": "a calculated one from the Alexandria database"}, "ground_state": {"method": "r²SCAN+rVV10", "program": "dft", "energy_above_hull_meV_per_atom": 69, "band_gap_eV": 1.86, "band_gap_with_spin_orbit_eV": 1.79, "magnetic_order": "none"}, "notes_on_the_results": {"notes": ["At their nearest, the two edges' k-points lie 0.18 Å⁻¹ apart.", "The remaining notes are on the crystal's structure and ground state.", "The crystal lies 69 meV per atom above another structure of this formula, one built by analogy with a form of BaSb₂S₄, in space group P2_1/c."]}, "run_times": {"this_property": ["HSE06 single point with band energies, 2 runs (14 atoms): 37 s (16 k-points, bands at 3 k-points) and 79 s (3×3×3 k-mesh, bands at 9 k-points) on 16 vCPUs (Intel Xeon).", "HSE06+SOC single point with band energies (14 atoms, 16 k-points, bands at 3 k-points): 3.4 min on 32 vCPUs (Intel Xeon).", "Together these used 2.3 vCPU-hours."]}}